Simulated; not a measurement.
{"formula": "SrPuGe", "space_group": "P4/nmm", "property": "plasma frequency and Fermi velocity", "method": {"name": "r²SCAN", "program": "The DFT code and BoltzTraP2 26.3.1", "known_error": "In our tests on 28 metals, its plasma frequencies missed the measured ones by 13% in the median and were mostly too high, most of all in the magnets Fe and FeSn, at 1.7 and 2.6 times the measured."}, "notes": ["BoltzTraP2 interpolated the bands from 720 irreducible k-points. The sums over the Fermi surface are at 300 K, without spin–orbit coupling. The plasma frequency is Drude's, unscreened. All electrons are taken to have one mean free path λ, which isn't calculated. Correlations that make electrons heavier are left out.", "In reality an actinide's 5f bands are much changed by spin–orbit coupling and by correlation, which are left out, so these figures are only a rough guide wherever those bands reach the Fermi level.", "These are the figures of the magnetic order that is given, and can change much with that order.", "The remaining notes are on the crystal's structure and ground state.", "A partly filled 5f shell has several states in r²SCAN, and a calculation can end in one that is up to 0.1 eV per atom above the lowest, with another gap and another ranking of the magnetic orders. In our tests, r²SCAN's volumes for metals with moments on plutonium ran from 6% too small to 10% too large.", "The ground state's moments on plutonium are the spins alone, without the orbital moments that spin–orbit coupling brings. The real moments on plutonium, and their order, may be quite different, and in many such metals they vanish.", "DFT can miss strong correlation in the 5f bands of plutonium, so the real states at the Fermi level may be quite different.", "r²SCAN can give a metal moments that are too large, or that the real one lacks, and can choose the wrong order."], "values": {"plasma_frequency_eV": 1.72, "rms_fermi_velocity_1e5_m_per_s": 1.88, "resistivity_times_mean_free_path_1e-16_ohm_m2": 36.1, "lowest_plasma_frequency_eV": 1.01, "highest_plasma_frequency_eV": 1.98, "resistivity_times_mean_free_path_along_best_axis_1e-16_ohm_m2": 28.0, "resistivity_times_mean_free_path_along_worst_axis_1e-16_ohm_m2": 85.5, "spin_polarisation_of_current_percent": 100}, "structure": {"origin_choice": 2, "cell": {"a": 4.614, "c": 8.283}, "sites": [["Sr", "2c", 0.25, 0.25, 0.3582], ["Pu", "2a", 0.75, 0.25, 0], ["Ge", "2c", 0.25, 0.25, 0.7555]], "relaxed_in": "r²SCAN", "starting_structure": "a calculated one from the Alexandria database"}, "ground_state": {"method": "r²SCAN", "program": "dft", "energy_above_hull_meV_per_atom": 28, "magnetic_order": "ferromagnetic"}, "notes_on_the_results": {"notes": ["The plasma frequency is 1.98 eV in the ab plane and 1.01 along c, with a root mean square of 1.72.", "The resistivity times λ is 28.0 × 10⁻¹⁶ Ω m² in the ab plane and 85.5 along c, with a harmonic mean of 36.1.", "The mean plasma frequency is 1.72 eV for the majority spin and 0.03 eV for the minority spin, which add in squares. In these sums the two spins have 0.94 and 0.00 states per eV and atom. With one relaxation time, the current's spin polarisation is 100%, in favour of the majority spin."]}, "run_times": {"this_property": ["r²SCAN single point with band energies, 7 runs (6 atoms, 512 k-points, spin-polarised): from 13 s (bands at 50 k-points) to 3.9 min (bands at 720 k-points) on 16 vCPUs, summing to 7.7 min.", "BoltzTraP2, band interpolation and Boltzmann transport, 4 runs (6 atoms, 11 bands): from 3 s (50 irreducible k-points) to 6 s (720 irreducible k-points) on 4 vCPUs (AMD EPYC), summing to 17 s.", "Together these used 2.1 vCPU-hours."]}}